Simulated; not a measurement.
{"formula": "TlSbO3", "space_group": "R-3", "property": "lattice thermal conductivity", "of": {"temperature_K": 300}, "method": {"name": "the phonons' Boltzmann equation with three-phonon, four-phonon and isotope scattering, and wave-like tunnelling between branches, on forces from r²SCAN+rVV10", "program": "The DFT code, phono3py 4.13 and FourPhonon 1.3, with our own scripts for the force constants", "known_error": "In our test of r²SCAN+rVV10 near 300 K on 14 crystals of layers or chains, and none of molecules, it was typically a factor of 1.4 from the measured value, and mostly too high."}, "notes": ["The crystal is taken as perfectly ordered, and any mixing of its elements on one kind of site, as in a solid solution, would usually lower the conductivity, and greatly if their masses differ widely.", "The conductivity is a mean over directions, for the perfect lattice as it is at 0 K, whether or not that survives to this temperature.", "The force constants were fitted to the forces in 142 randomly displaced supercells, with Born charges found by perturbation theory with r²SCAN.", "Across weak bonds the value is the least sure: in three layered crystals, other random supercells moved it by 11 to 24%, and the ratio of the best direction to the worst by up to 37%.", "The strongest bonds set the cubic forces' share, which says little of a loosely held atom.", "The carriers' medians are weighted by the heat that each mode carries, and that of the free path needn't be the product of the other two. These medians follow whichever modes still carry the heat, so more scattering can raise them.", "The carriers' speed along a direction is only its part that way, and the figures that name no direction are of the mean.", "Branches are counted from the lowest at each wavevector.", "The phonons' mesh has 1,089 wavevectors, and a listed mode's share of the heat is that of all its equivalent wavevectors together. The modes nearest Γ also stand for the longer waves that the mesh misses, so their shares, and those of the lowest frequencies, depend on the mesh.", "Tunnelling between branches is in the conductivity, and is left out of the shares of the heat and of the medians.", "Wavevectors q are in the reciprocal axes of the conventional cell.", "The vibrations are calculated without spin–orbit coupling, which can shift them with such heavy atoms.", "The remaining notes are on the crystal's structure and ground state.", "The gap in r²SCAN+rVV10 is typically 20 to 30% too narrow, by our tests."], "values": {"conductivity_W_per_m_K": 3.4, "conductivity_by_axis_W_per_m_K": {"a": 4.8, "b": 4.8, "c": 0.76}, "isotopically_pure_conductivity_W_per_m_K": 3.5, "conductivity_in_100_nm_grains_W_per_m_K": 2.8, "conductivity_by_axis_within_one_100_nm_grain_W_per_m_K": {"a": 4.0, "b": 4.0, "c": 0.61}, "frequency_below_which_heat_is_carried_in_100_nm_grains_cm-1": {"50%": 120, "90%": 303}, "percent_of_heat_by_the_lowest_three_branches_in_100_nm_grains": 31, "lattice_thermal_diffusivity_mm2_per_s": 1.8, "isochoric_heat_capacity_MJ_per_m3_K": 1.88, "heat_carriers": {"median_free_path_nm": 9.0, "median_speed_km_per_s": 2.2, "median_lifetime_ps": 4.3, "percent_of_heat_capacity_that_carries_half_the_heat": 5.8}, "heat_carriers_along_the_best_direction": {"median_speed_km_per_s": 1.8, "median_lifetime_ps": 3.5, "percent_of_heat_capacity_that_carries_half_the_heat": 3.1}, "heat_carriers_along_the_worst_direction": {"median_speed_km_per_s": 0.74, "median_lifetime_ps": 10, "percent_of_heat_capacity_that_carries_half_the_heat": 1.2}, "frequency_below_which_heat_is_carried_cm-1": {"50%": 85, "90%": 293}, "percent_of_heat_by_frequency_cm-1": {"0 to 50": 39, "50 to 100": 14, "100 to 150": 10, "150 to 200": 10, "200 to 250": 5, "250 to 300": 12, "300 to 350": 5, "over 350": 4}, "percent_of_heat_by_branch": {"1": 11, "2": 14, "3": 16, "4": 2, "5": 2, "6": 2, "7 to 30": 55}, "modes_that_carry_the_most_heat": [{"branch": 3, "at": "q = (1/11, 0, 0)", "equivalent_wavevectors": 6, "frequency_cm-1": 29, "speed_km_per_s": 4.0, "lifetime_ps": 40, "percent_of_heat": 5.1}, {"branch": 2, "at": "q = (1/11, 0, 0)", "equivalent_wavevectors": 6, "frequency_cm-1": 16, "speed_km_per_s": 2.3, "lifetime_ps": 66, "percent_of_heat": 2.7}, {"branch": 3, "at": "q = (1/11, 0, 1/3)", "equivalent_wavevectors": 6, "frequency_cm-1": 31, "speed_km_per_s": 3.9, "lifetime_ps": 21, "percent_of_heat": 2.0}, {"branch": 3, "at": "q = (0, 1/11, 1/3)", "equivalent_wavevectors": 6, "frequency_cm-1": 30, "speed_km_per_s": 3.7, "lifetime_ps": 22, "percent_of_heat": 1.9}, {"branch": 2, "at": "q = (1/11, 0, 1/3)", "equivalent_wavevectors": 6, "frequency_cm-1": 17, "speed_km_per_s": 2.1, "lifetime_ps": 54, "percent_of_heat": 1.5}, {"branch": 2, "at": "q = (0, 1/11, 1/3)", "equivalent_wavevectors": 6, "frequency_cm-1": 18, "speed_km_per_s": 2.3, "lifetime_ps": 32, "percent_of_heat": 1.1}, {"branch": 3, "at": "q = (0, 0, 1/3)", "equivalent_wavevectors": 2, "frequency_cm-1": 10, "speed_km_per_s": 1.8, "lifetime_ps": 110, "percent_of_heat": 0.8}, {"branch": 3, "at": "q = (1/11, 0, 2/3)", "equivalent_wavevectors": 6, "frequency_cm-1": 35, "speed_km_per_s": 3.5, "lifetime_ps": 12, "percent_of_heat": 0.8}], "heat_capacity_weighted_anharmonic_linewidth_percent_of_frequency": 1.5, "cubic_forces_at_classical_thermal_displacements_percent_of_harmonic": 14, "four_phonon_percent_of_heat_carrying_phonons_scattering": 8, "tunnelling_percent_of_conductivity": 4}, "structure": {"cell": {"a": 5.322, "c": 21.064}, "sites": [["Tl", "6c", 0, 0, 0.1248], ["Sb", "6c", 0, 0, 0.3335], ["O", "18f", -0.0001, 0.381, 0.0526]], "relaxed_in": "r²SCAN+rVV10", "starting_structure": "a calculated one from the Materials Project"}, "ground_state": {"method": "r²SCAN+rVV10", "program": "dft", "energy_above_hull_meV_per_atom": 0, "magnetic_order": "none"}, "notes_on_the_results": {"notes": ["The conductivity would be 9% higher without four-phonon scattering, and 2% lower in the relaxation-time approximation.", "Our own correction for the longest sound waves, which phono3py's mesh samples poorly, gives 7% of the conductivity.", "The grains' walls are taken to scatter every phonon. The conductivity in grains includes 0.15 W/(m K) of tunnelling, which was calculated again with the walls' scattering added to the modes' widths. The values by axis within one grain include tunnelling.", "Tunnelling isn't calculated again for the mean values without four-phonon scattering and with one isotope of each element, but is held at 0.15 W/(m K).", "By the fitted force constants, the lowest optical mode at Γ is 61 cm⁻¹, moving the atoms mostly perpendicular to c, with 100% of its kinetic energy on Tl; and the lowest mode of the waves that double the cell, at q = (0, 0, 3/2), is 28 cm⁻¹, moving the atoms mostly perpendicular to c, with 43% of its kinetic energy on Tl, 41% on Sb and 16% on O. Under 40 cm⁻¹ the fit can be off by tens of cm⁻¹, and can hide a weak instability. A mode can be low because its atoms are heavy, so these shares needn't show which atom is held most loosely.", "A separate calculation of its harmonic spectrum, by frozen waves, found no imaginary mode at its own wavevectors."]}, "run_times": {"this_property": ["Drawing of randomly displaced supercells: 1 s on 4 vCPUs (AMD EPYC).", "r²SCAN+rVV10 single point, 54 runs: from 11 s (30 atoms, 6 k-points) to 25 s (40 atoms, 6 k-points) on 4 vCPUs (AMD EPYC), summing to 14 min.", "r²SCAN+rVV10 single point, 92 runs: from 6 s (50 atoms, 4 k-points) to 15 s (50 atoms, 2×2×2 k-mesh) on 16 vCPUs, summing to 13 min.", "r²SCAN DFPT permittivity and Born charges with their ground state (10 atoms, 81 k-points, further k-points of its own for the field's response): 16 s on 4 vCPUs (Intel Xeon 6975P-C).", "phono3py and FourPhonon, phonon Boltzmann transport with three-phonon scattering and randomly sampled four-phonon processes, after a fit of force constants to given forces (10 atoms, 1,089 three-phonon q-points): 5.7 min on 16 vCPUs (AMD EPYC).", "Together these used 6.1 vCPU-hours."]}}